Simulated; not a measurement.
{"formula": "CsCo2PuCl8", "space_group": "R32", "property": "orbital make-up of the electronic states", "method": {"name": "r²SCAN+U (U = 2.3 eV on Co and 1 eV on Pu), with Löwdin's projections of the states", "program": "dft", "known_error": "We haven't tested it with a U on an f shell, and without a U another choice of orbitals often changes a share by 10 to 60% of itself, and typically moves a centre by 0.1 eV, or by 0.3 for an early metal's d and 0.7 for a metal's p."}, "notes": ["The DFT code projects the states on free atoms' orbitals, made orthogonal by Löwdin's method, and our own script averages over energy, so counts and shares are approximate.", "A shell's centre is the mean energy of the middle 80% of its filled states, over all its element's atoms, and its marks are the means around their 10% and 90% points. Its count includes its share of the bonds, so a formally empty shell has one too.", "Energies are from the valence-band top, and states are counted down to −12 eV, or −17 for Cs 5p, Pu 6d and Cl 3p. A shell may have gaps between its marks, so its centre is a mean and needn't be a level. Weight in a distant band can pull a mark far out, and the centre too.", "The U lowers the filled states of the shell that it acts on and raises the empty ones, so these figures depend on its size.", "In reality the 5f states of Pu are much changed by spin–orbit coupling and by correlation, which are left out, so their figures are only a rough guide.", "The shares of the highest filled and the lowest empty state are means over any states that are degenerate with them. Those within 0.3 eV can differ, since a flatter band nearby can outweigh that state.", "The rest of the states lies in shells that aren't named, such as most elements' outer s, or in no orbital, as between the atoms. Most metals' empty p shells aren't projected on, so their neighbours' counts and shares take in part of that weight.", "The empty d shell of Cs isn't projected on, so the other atoms' shares take in part of that weight.", "The d shell of Pu is wide enough to take in part of the neighbours' states, so its weight in the filled states can be too high.", "These states are calculated without spin–orbit coupling, which would split Cs 5p.", "The remaining notes are on the crystal's structure and ground state.", "In our tests on five chlorides and bromides, the gap in r²SCAN with a U was up to 1.5 eV too narrow.", "With spin–orbit coupling a gap in r²SCAN+U is usually too narrow, so it needn't be nearer the real one than the gap without.", "r²SCAN+U can choose the wrong magnetic order, or give one to a crystal that really has none."], "caution": "The crystal's structure or ground state is in some doubt; see the notes after the results.", "structure": {"cell": {"a": 6.42, "c": 30}, "sites": [["Cs", "3a", 0, 0, 0], ["Co", "6c", 0, 0, 0.2523], ["Pu", "3b", 0, 0, 0.5], ["Cl", "6c", 0, 0, 0.3257], ["Cl", "18f", 0.0051, 0.3365, 0.1076]], "relaxed_in": "r²SCAN+U (U = 2.3 eV on Co and 1 eV on Pu)", "starting_structure": "a calculated one from the Alexandria database"}, "values": {"filled_shells": {"Cs 5p": {"electrons_per_atom": 6.0, "centre_eV": -6.67, "lower_mark_eV": -6.8, "upper_mark_eV": -6.6}, "Co 3d": {"electrons_per_atom": 7.2, "centre_eV": -3.41, "lower_mark_eV": -5.2, "upper_mark_eV": -1.0}, "Pu 6d": {"electrons_per_atom": 1.7, "centre_eV": null, "lower_mark_eV": null, "upper_mark_eV": -2.1}, "Pu 5f": {"electrons_per_atom": 5.2, "centre_eV": -0.85, "lower_mark_eV": -2.4, "upper_mark_eV": 0.0}, "Cl 3p": {"electrons_per_atom": 5.5, "centre_eV": -2.42, "lower_mark_eV": -4.2, "upper_mark_eV": -0.9}}, "shares_within_0.3_eV_of_the_valence_band_top_percent": {"Pu 5f": 95, "Cl 3p": 3, "Co 3d": 1, "the rest": 1}, "shares_within_0.3_eV_of_the_conduction_band_bottom_percent": {"Pu 5f": 93, "Cl 3p": 4, "Co 3d": 1, "Pu 6d": 1, "the rest": 1}, "shares_of_the_highest_filled_state_percent": {"Pu 5f": 93, "Cl 3p": 5, "Co 3d": 1, "the rest": 1}, "shares_of_the_lowest_empty_state_percent": {"Pu 5f": 94, "Cl 3p": 4, "Co 3d": 1, "the rest": 1}, "other_spins_edge_below_the_valence_band_top_eV": 0.52, "other_spins_edge_above_the_conduction_band_bottom_eV": 1.6, "top_and_bottom_have_opposite_spins": false}, "ground_state": {"method": "r²SCAN+U", "program": "dft", "energy_above_hull_meV_per_atom": 74, "magnetic_order": "ferrimagnetic", "kind_of_order_is_decided_in_this_method": false}, "notes_on_the_results": {"notes": ["Part of Pu 6d lies far down, among the s bands, which pull its lower mark down to −15.0 eV, and can pull its centre too, which comes out at −5.81 eV, so neither is given as a value.", "The highest energy at which Cs 5p holds most of the states is −6.58 eV, and the next band begins 1.20 eV above that.", "The remaining notes are on the crystal's structure and ground state.", "The ground state's moments on plutonium are the spins alone, without the orbital moments that spin–orbit coupling brings. The real moments on plutonium, and their order, may be quite different, or they may vanish.", "The magnetic order is undecided, since the lowest states are too close to rank with confidence.", "The electrons with a U may settle in several states, and this is the lowest that a search found in this cell."]}, "run_times": {"this_property": ["r²SCAN+U single point with density of states (12 atoms, 5×5×5 k-mesh, 10×10×10 k-mesh for the density of states, spin-polarised): 3.1 min on 16 vCPUs (Intel Xeon)."]}}